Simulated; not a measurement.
{"formula": "In2Sn5", "space_group": "R-3m", "property": "Bader charges", "method": {"name": "r²SCAN, with Bader's analysis of the density", "program": "our DFT code", "known_error": "In our tests on over 100 crystals, our DFT code's and VASP's mean charges of an element differed by 0.01 e in the median, and by about 0.3 e at most, in perchlorates, where our DFT code's match a calculation with all the electrons."}, "notes": ["A Bader charge is not an oxidation state: in a salt it's usually smaller, and in an alloy it also counts how the atoms share the space.", "Our own script averages the atoms' charges, and gives any maximum of the density on a bond between two like atoms of a non-metal or metalloid to those atoms.", "Electrons between the atoms, as in an electride, count as an atom's unless the density has a maximum there.", "The values leave out spin–orbit coupling.", "The remaining notes are on the crystal's structure and ground state.", "r²SCAN puts grey tin, the reference for Sn, about 0.1 eV per atom too far below white tin, the metal (against the real difference in Mehl et al., arXiv:2010.07168). So a metal's formation energy can be about 0.1 eV too high for each Sn atom, as our fit to measured intermetallics also finds, with a wide scatter. That changes its energy above the hull only where elemental Sn is a competing phase."], "structure": {"cell": {"a": 5.339, "c": 22.969}, "sites": [["In", "6c", 0, 0, 0.1417], ["Sn", "3a", 0, 0, 0], ["Sn", "6c", 0, 0, 0.2848], ["Sn", "6c", 0, 0, 0.4248]], "relaxed_in": "r²SCAN", "starting_structure": "a calculated one from the Alexandria database"}, "values": {"mean_charges_e": {"In": 0.12, "Sn": -0.05}, "mean_basin_volumes_Å3": {"In": 25.7, "Sn": 27.5}}, "ground_state": {"method": "r²SCAN", "program": "our DFT code", "energy_above_hull_meV_per_atom": 179, "magnetic_order": "none"}, "run_times": {"this_property": ["Our DFT code, r²SCAN single point with Bader charges (7 atoms, 500 k-points): 15 s on 4 vCPUs (AMD EPYC)."]}}